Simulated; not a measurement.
{"formula": "Ni3Zn2Ge", "space_group": "P-3m1", "property": "orbital make-up of the electronic states", "method": {"name": "r²SCAN, with Löwdin's projections of the states", "program": "our DFT code", "known_error": "In our tests on 61 crystals, our DFT code and VASP agreed within 0.05 eV on a centre and 1 point on a share nine times in ten, but another choice of orbitals often changes a share by 10 to 60% of itself, and typically moves a centre by 0.1 eV, or by 0.3 for an early metal's d and 0.7 for a metal's p."}, "notes": ["Our DFT code projects the states on free atoms' orbitals, made orthogonal by Löwdin's method, and our own script averages over energy, so counts and shares are approximate.", "A shell's centre is the mean energy of the middle 80% of its filled states, over all its element's atoms, and its marks are the means around their 10% and 90% points. Its count includes its share of the bonds, so a formally empty shell has one too.", "In our tests against measurement (in arXiv:1505.05245 and arXiv:2007.11150), r²SCAN put the d states of Zn and Cd 1.6 to 3.2 eV too high.", "Energies are from the Fermi level, and states are counted down to −12 eV, or −17 for Zn 3d, Ge 4s and Ge 4p. A shell may have gaps between its marks, so its centre is a mean and needn't be a level. Weight in a distant band can pull a mark far out, and the centre too.", "Densities of states are of both spins, and are converged to about 5%, except beside narrow peaks and in dips. Those at the Fermi level are averaged over about 0.1 eV, so beside a steep edge they take in its tail.", "The rest of the states lies in shells that aren't named, such as most elements' outer s, or in no orbital, as between the atoms. Most metals' empty p shells aren't projected on, so their neighbours' counts and shares take in part of that weight."], "structure": {"cell": {"a": 4.045, "c": 4.972}, "sites": [["Ni", "1a", 0, 0, 0], ["Ni", "2d", "1/3", "2/3", 0.3515], ["Zn", "2d", "1/3", "2/3", 0.8524], ["Ge", "1b", 0, 0, 0.5]], "relaxed_in": "r²SCAN", "starting_structure": "a calculated one from the Alexandria database"}, "values": {"filled_shells": {"Ni 3d": {"electrons_per_atom": 9.0, "centre_eV": -2.04, "lower_mark_eV": -3.8, "upper_mark_eV": -0.9}, "Zn 3d": {"electrons_per_atom": 10.0, "centre_eV": -7.68, "lower_mark_eV": -8.1, "upper_mark_eV": -7.0}, "Ge 4s": {"electrons_per_atom": 1.5, "centre_eV": -9.98, "lower_mark_eV": -11.8, "upper_mark_eV": -5.2}, "Ge 4p": {"electrons_per_atom": 3.5, "centre_eV": -4.76, "lower_mark_eV": -8.0, "upper_mark_eV": -1.5}}, "states_at_the_fermi_level_per_eV_per_atom": 0.49, "mean_states_per_eV_per_atom_in_ranges_from_the_fermi_level": {"−1.5 to 0 eV": 0.98, "−0.3 to 0 eV": 0.6, "0 to 0.3 eV": 0.44, "0 to 1.5 eV": 0.3}, "shares_at_the_fermi_level_percent": {"Ni 3d": 63, "Ge 4p": 14, "Ge 4s": 2, "Zn 3d": 1, "the rest": 21}, "states_at_the_fermi_level_per_eV_per_atom_of_its_element": {"Ni 3d": 0.61, "Zn 3d": 0.011, "Ge 4s": 0.059, "Ge 4p": 0.4}}, "ground_state": {"method": "r²SCAN", "program": "our DFT code", "energy_above_hull_meV_per_atom": 15, "magnetic_order": "none"}, "notes_on_the_results": {"notes": ["Within 1.5 eV of the Fermi level the density of states, per eV and atom and averaged over about 0.1 eV, is highest (3.10) at −1.45 eV. It stays above half of that from −2.28 to −1.23 eV, which reaches beyond those 1.5 eV. Within 1.5 eV of the Fermi level it is lowest (0.19) at the upper end of that range."]}, "run_times": {"this_property": ["Our DFT code, r²SCAN single point with density of states (6 atoms, 700 k-points, 4,693-point k-mesh for the density of states): 44 s on 4 vCPUs (AMD EPYC)."]}}